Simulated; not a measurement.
{"formula": "Nd5Ni6In11", "space_group": "Cmmm", "property": "plasma frequency and Fermi velocity", "method": {"name": "r²SCAN", "program": "Our DFT code and BoltzTraP2 26.3.1", "known_error": "In our tests on 28 metals, its plasma frequencies missed the measured ones by 13% in the median and were mostly too high, most of all in the magnets Fe and FeSn, at 1.7 and 2.6 times the measured."}, "notes": ["BoltzTraP2 interpolated the bands from 545 irreducible k-points. The sums over the Fermi surface are at 300 K, without spin–orbit coupling. The plasma frequency is Drude's, unscreened. All electrons are taken to have one mean free path λ, which isn't calculated. Correlations that make electrons heavier are left out.", "The remaining notes are on the crystal's structure and ground state.", "Nd is calculated as trivalent, with its 4f electrons held in the core, so their moment and levels are left out. Its PAW file is pslibrary's, regenerated with an added f projector that was set by agreement with VASP."], "values": {"plasma_frequency_eV": 2.09, "rms_fermi_velocity_1e5_m_per_s": 3.12, "resistivity_times_mean_free_path_1e-16_ohm_m2": 38.5, "lowest_plasma_frequency_eV": 1.28, "highest_plasma_frequency_eV": 3.04, "resistivity_times_mean_free_path_along_best_axis_1e-16_ohm_m2": 20.4, "resistivity_times_mean_free_path_along_worst_axis_1e-16_ohm_m2": 80.7}, "structure": {"cell": {"a": 14.566, "b": 14.6, "c": 4.395}, "sites": [["Nd", "2a", 0, 0, 0], ["Nd", "8q", 0.173, 0.363, 0.5], ["Ni", "4g", 0.4073, 0, 0], ["Ni", "8q", 0.1381, 0.0831, 0.5], ["In", "2c", 0.5, 0, 0.5], ["In", "4g", 0.2253, 0, 0], ["In", "4i", 0, 0.3396, 0], ["In", "4j", 0, 0.1938, 0.5], ["In", "8p", 0.1561, 0.1914, 0]], "relaxed_in": "r²SCAN", "starting_structure": "a calculated one from the Materials Project"}, "ground_state": {"method": "r²SCAN", "program": "our DFT code", "energy_above_hull_meV_per_atom": 0, "magnetic_order_without_4f_moments": "none"}, "notes_on_the_results": {"notes": ["The plasma frequency is 3.04 eV along c, 1.47 along b and 1.28 along a, with a root mean square of 2.09. On their own k-mesh, these sums have 0.36 states per eV and atom at the Fermi level.", "The resistivity times λ is 20.4 × 10⁻¹⁶ Ω m² along c, 60.8 along b and 80.7 along a, with a harmonic mean of 38.5."]}, "run_times": {"this_property": ["Our DFT code, r²SCAN single point with band energies, 7 runs (22 atoms, 96 k-points): from 24 s (bands at 42 k-points) to 1.8 min (bands at 320 k-points) on 16 vCPUs (AMD EPYC), summing to 8.7 min.", "BoltzTraP2, band interpolation and Boltzmann transport, 4 runs (22 atoms, 11 bands): from 3 s (42 irreducible k-points) to 6 s (545 irreducible k-points) on 4 vCPUs (AMD EPYC), summing to 16 s.", "Together these used 2.3 vCPU-hours."]}}